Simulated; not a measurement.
{"formula": "BaTiO3", "space_group": "P4mm", "property": "a dopant's or impurity's charge states, levels and formation energy", "of": {"defect": "interstitial Zn"}, "series": ["Guests between the atoms in BaTiO3 (P4mm)", "Zn between the atoms in different crystals"], "results": {"r²SCAN": {"method": {"name": "r²SCAN supercell at one k-point, searched from several starting structures in PBEsol, corrected for its size, and set against HSE06's band edges, with the energies of the states that are stable or nearly so from a larger supercell of 130 atoms", "program": "VASP 6.6.1 for the supercells and the alignment of the band edges, and our DFT code for the host's permittivities, gap in HSE06 and competing phases, with our own scripts for the search, the relaxations and the size correction", "known_error": "As it's run here, against 10 measured levels of interstitials (all in Si or Ge), this method was 0.08 eV off on average, or 7% of the gap (18% at worst), where guessing mid-gap is 27% off. Any that it didn't find in the gap (2) count as at its edge. That passed our mark. The tests of the method as it's run here weren't blind: the calculation, and our rules for which values count, were refined after results on those cases had been seen, though nothing was fitted to them. Formation energies were checked only for 8 interstitial 3d metals in Si, and were 0.43 eV (16%) from measured ones on average, and mostly too low.", "formation_energies": "They are VASP's, all lowered by 0.42 eV, which is our DFT code's difference from it on single points at a charge of +2, each with its own elements. That is because VASP's PAW files here are lighter. The codes' difference can change with the guest's valence and bonds, so at another charge most of that shift may not apply."}, "values": {"host_band_gap_in_HSE06_eV": 3.31, "stable_charges": [2, 1, 0], "further_charges_may_be_stable": true, "transition_levels": [{"charges": "+2/+1", "rests_on": "a hydrogen-like model with r²SCAN's band mass", "above_valence_band_eV": 3.3, "below_conduction_band_eV": 0.0, "kind": "shallow donor"}, {"charges": "+1/0", "rests_on": "a hydrogen-like model with r²SCAN's band mass", "above_valence_band_eV": 3.31, "below_conduction_band_eV": 0.0, "kind": "shallow donor"}], "formation_energy_with_fermi_level_at_valence_band_top_eV": {"+2": -1.86, "+1": 1.44, "0": 4.75}, "formation_energy_with_fermi_level_in_mid_gap_eV": 1.44, "growth_for_these_energies": {"favours_the_defect": "most", "chemical_potentials_from_elements_at_0_K_eV": {"Zn": 0.0}, "in_equilibrium_with": ["elemental Zn"]}}, "bader_charges": {"method": "Bader's partition of r²SCAN's density in our DFT code, on VASP's structures and spins, in units of e. They are usually much smaller than formal charges.", "by_the_cell's_charge": {"+2": {"guest": 1.23, "nearest_neighbours": [{"element": "O", "count": 4, "mean_charge": -1.31, "in_the_perfect_crystal": -1.3}]}}}, "second_code": {"method": "Our DFT code repeated the stable states in r²SCAN as single points on VASP's structures and spins, with its own PAW files and its own energies of the elements. It then searched each for a lower electronic state, with the spin free and the atoms held. The structures, the band edges, any change in a larger supercell and any hydrogen-like estimate are taken from the first calculation, so those aren't checked.", "formation_energy_from_the_elements_in_mid_gap": {"dft_eV": 1.44, "difference_as_percent": -22.7}, "search_by_charge": {"+2": "It found no state more than 0.05 eV lower."}}}, "HSE06": {"method": {"name": "HSE06 supercell at one k-point, with the atoms relaxed from where r²SCAN left them after a search in PBEsol, and corrected for its size, with r²SCAN's changes of energy in a larger supercell of 130 atoms", "program": "Our DFT code, after the semilocal runs in VASP 6.6.1, with our own scripts for the search, the relaxations and the size correction", "known_error": "As it's run here, against 9 measured levels of interstitials (all in Si or Ge), this method was 0.13 eV off on average, or 12% of the gap (28% at worst), where guessing mid-gap is 26% off. Any that it didn't find in the gap (2) count as at its edge. That missed our pass mark, since it lacked over a fifth of the levels. It gave no value for 1 more. The tests of the method as it's run here weren't blind: the calculation, and our rules for which values count, were refined after results on those cases had been seen, though nothing was fitted to them."}, "values": {"host_band_gap_eV": 3.35, "stable_charges": [2, 1, 0], "further_charges_may_be_stable": true, "transition_levels": [{"charges": "+2/+1", "rests_on": "a hydrogen-like model with r²SCAN's band mass", "above_valence_band_eV": 3.35, "below_conduction_band_eV": 0.0, "kind": "shallow donor"}, {"charges": "+1/0", "rests_on": "a hydrogen-like model with r²SCAN's band mass", "above_valence_band_eV": 3.35, "below_conduction_band_eV": 0.0, "kind": "shallow donor"}]}}, "DD-RSH-CAM": {"method": {"name": "DD-RSH-CAM supercell at one k-point, with the atoms relaxed from where r²SCAN left them after a search in PBEsol, and corrected for its size, with r²SCAN's changes of energy in a larger supercell of 130 atoms", "program": "Our DFT code, after the semilocal runs in VASP 6.6.1, with our own scripts for the search, the relaxations and the size correction", "known_error": "As it's run here, against 9 measured levels of interstitials (all in Si or Ge), this method was 0.23 eV off on average, or 20% of the gap (54% at worst), and mostly too high, where guessing mid-gap is 26% off. Any that it didn't find in the gap (2) count as at its edge. That missed our pass mark, since it lacked over a fifth of the levels. It gave no value for 1 more. The tests of the method as it's run here weren't blind: the calculation, and our rules for which values count, were refined after results on those cases had been seen, though nothing was fitted to them."}, "values": {"host_band_gap_eV": 4.31, "stable_charges": [2, 1, 0], "further_charges_may_be_stable": true, "transition_levels": [{"charges": "+2/+1", "above_valence_band_eV": 3.88, "below_conduction_band_eV": 0.44}, {"charges": "+1/0", "above_valence_band_eV": null, "below_conduction_band_eV": null}], "capture_of_a_carrier": {"charge_before": 1, "captures": "hole", "zero_phonon_line_eV": 3.88, "relaxation_energy_eV": 1.04, "mean_phonon_energy_meV": 87, "huang_rhys_factor": 11.8, "classical_barrier_to_nonradiative_capture_eV": 1.95, "emission_peak_if_radiative_eV": 2.84, "emission_width_at_300_K_eV": 0.73}}}}, "formation_energy_from_the_elements_in_mid_gap": {"about": "The guest comes from its element at 0 K, and any atom that it replaces returns to its own, so no compound limits their chemical potentials. The Fermi level is in the middle of HSE06's gap, and each method has its own lowest charge there. The elements have r²SCAN's structures and magnetic orders in each method, but for weak moments and moves worth under 0.05 eV, and any change that r²SCAN found in a larger supercell is added in each. Unless it's noted otherwise, the r²SCAN and rev-vdW-DF2 values are VASP's, shifted by our DFT code's difference from it on single points in r²SCAN. The HSE06 value comes from the same code and supercells as its levels, with no dispersion forces. The rev-vdW-DF2 value comes from single points in VASP on r²SCAN's structures and spins, at each charge within 0.5 eV of the lowest in r²SCAN. HSE06's and rev-vdW-DF2's formation energies haven't been checked against measurements. The shift of VASP's values is 0.42 eV downwards.", "r²SCAN": {"program": "VASP, shifted towards our DFT code", "charge": 2, "energy_eV": 1.44}, "HSE06": {"program": "our DFT code", "charge": 2, "energy_eV": 1.42, "by_charge_with_fermi_level_at_valence_band_top_eV": {"+2": -1.93}}, "rev-vdW-DF2": {"program": "VASP, shifted towards our DFT code", "charge": 2, "energy_eV": 1.76}, "agreement": {"on_the_sign": "they agree", "spread_eV": 0.34, "spread_as_percent_of_the_mean_size": 22}}, "explaining_quantities": {"about": "These are for the first supercell, and the charges that came out stable, except those whose energy is only an estimate. Each functional relaxes from the last one's structure, and stops once it's predicted to gain under 8 meV more (16 in r²SCAN, after its first step), so distances may be a few hundredths of an Å off its own minimum, or still the last one's. One k-point can split bonds that should be equal, by as much as 6% for a soft centre in a narrow gap, and so a splitting of that size doesn't show a real distortion. A guest's move off its site may be false too. Orbitals are Kohn–Sham ones at the supercell's one k-point, which misses the band edges, and count from that functional's own valence-band top with no correction for the cell's charge, so they aren't transition levels. The nearest atoms needn't all be bonded.", "host_band_edges_on_r²SCAN's_structure_with_the_mean_potentials_aligned": {"r²SCAN": {"valence_band_top_eV": 0.0, "conduction_band_bottom_eV": 2.18}, "HSE06": {"valence_band_top_eV": -0.72, "conduction_band_bottom_eV": 2.58}}, "r²SCAN": {"moments_and_shares": "within VASP's atomic spheres", "by_charge": {"+2": {"nearest_atoms_Å": {"O": [1.95, 1.95, 1.96, 1.96]}, "largest_move_of_a_host_atom_Å": 0.54, "the_cell's_moment_μB": 0, "highest_filled_orbital": {"eV": 0.01, "percent_on_the_guest": 22}, "lowest_empty_orbital": {"eV": 2.47, "percent_on_the_guest": 0}}}}, "HSE06": {"moments_and_shares": "Hirshfeld's and Voronoi's, in our DFT code", "by_charge": {"+2": {"nearest_atoms_Å": {"O": [1.95, 1.96, 1.96, 1.96]}, "largest_move_of_a_host_atom_Å": 0.57, "the_cell's_moment_μB": 0, "highest_filled_orbital": {"eV": -0.1, "percent_on_the_guest": 12}, "lowest_empty_orbital": {"eV": 3.7, "percent_on_the_guest": 0}}}}, "DD-RSH-CAM": {"moments_and_shares": "Hirshfeld's and Voronoi's, in our DFT code", "by_charge": {"+2": {"nearest_atoms_Å": {"O": [1.95, 1.95, 1.95, 1.95]}, "largest_move_of_a_host_atom_Å": 0.6, "the_cell's_moment_μB": 0, "highest_filled_orbital": {"eV": -0.19, "percent_on_the_guest": 7}, "lowest_empty_orbital": {"eV": 4.69, "percent_on_the_guest": 0}}, "+1": {"nearest_atoms_Å": {"O": [1.94, 1.94, 1.95, 1.95]}, "largest_move_of_a_host_atom_Å": 0.61, "the_cell's_moment_μB": 1, "moment_on_the_guest_μB": 0.0, "highest_filled_orbital": {"eV": 1.75, "percent_on_the_guest": 0}, "lowest_empty_orbital": {"eV": 4.61, "percent_on_the_guest": 0}}}}}, "structure": {"host": {"relaxed_in": "r²SCAN", "relaxed_by": "our DFT code", "cell": {"a": 3.972, "c": 4.113}, "sites": [["Ba", "1a", 0, 0, 0], ["Ti", "1b", 0.5, 0.5, 0.4818], ["O", "1b", 0.5, 0.5, 0.0394], ["O", "2c", 0.5, 0, 0.5223]], "starting_structure": "a measured one from the Crystallography Open Database"}, "defect_in_r²SCAN": {"supercell_vectors_Å": [[-3.972, -7.944, -4.113], [3.972, -7.944, 4.113], [-7.944, 3.972, 4.113]], "the_16_nearest_atoms_from_the_guest_by_charge_Å": {"+2": [["O", 0.01, -1.95, 0.04], ["O", -1.95, 0.01, 0.05], ["O", 0.0, 1.95, 0.07], ["O", 1.96, 0.01, 0.07], ["Ba", 0.02, 0.03, 2.56], ["Ba", -0.03, -0.01, -2.56], ["Ti", 2.03, 2.04, -0.14], ["Ti", 2.03, -2.04, -0.15], ["Ti", -2.05, -2.04, -0.13], ["Ti", -2.05, 2.04, -0.14], ["O", 1.95, 1.96, -1.96], ["O", -1.98, -1.98, -1.97], ["O", -1.98, 1.99, -1.96], ["O", 1.98, -1.97, -1.98], ["O", -1.95, -1.95, 2.17], ["O", 1.98, -1.98, 2.23]]}}}, "notes": {"on all the methods": ["By its imaginary polar vibration the perfect crystal would distort at 0 K, and these numbers are for the undistorted form.", "Charges from +2 to 0 were calculated, in a supercell of 60 atoms whose images lie 9.8 Å apart. There, at one mean-value k-point, away from Γ, VASP relaxed 22 defect structures with PBEsol, and then, with r²SCAN, the best at each charge that the defect held. A relaxation stops, often at its first step in the second functional, once it is predicted to gain under 4 meV more in the first or 8 meV in the second (16 after its first step), and that gain is counted. One that runs out of steps may have up to 50 meV left. The size correction (after Kumagai and Oba) uses a static permittivity taken as 21 to over 200 by axis. In our DFT code's perturbation theory with r²SCAN a polar vibration is imaginary, at 130i cm⁻¹, so the crystal has no static permittivity of its own, and that vibration is taken as real and very soft. Of the structures in PBEsol, 12 began from random places, at a charge of +2. Where PBEsol left other forms near the best there, the lowest few were relaxed in r²SCAN too. That stage found no clearly lower state that is counted.", "Only its likeliest places and some random ones were calculated, so a lower one may have been missed.", "A guest that takes a host atom's site, and leaves that atom between the others, can count as this defect too, but the search often misses such forms. The values aren't compared with those of the two as separate defects, which may cost less.", "Only the nearest neighbours are listed, so longer bonds may be left out.", "Every value leaves out spin–orbit coupling, which in r²SCAN hardly changes the host's gap.", "The host was relaxed with its symmetry kept. On a coarser k-mesh that both codes took, VASP's gap with the supercell's PAW files differs from our DFT code's in HSE06 by −0.095 eV (−2.9%), and in DD-RSH-CAM by −0.104 eV (−2.4%). The conduction-band bottom is set by our DFT code's gap, so depths below it from VASP's cells would change by as much against VASP's own.", "DD-RSH-CAM's share of exact exchange comes from the electronic permittivity in r²SCAN, and wasn't made self-consistent. Fitted to the screening in the random-phase approximation on r²SCAN's bands, its inverse range is 1.45 Å⁻¹.", "The search can still miss a lower structure. In 91 settled defects of a random sample, twelve further random starting structures at each charge that they held lowered the least energy at some Fermi level by over 0.1 eV in 11, in r²SCAN's first supercell. The median of those falls was 0.4 eV (17% of the gap), and the largest 1.9 eV. Counting unstable charges too, 27 of 424 states fell by over 0.1 eV. This record's values include no such further random structures.", "To scale any error here, 0.1 eV is 3% of this crystal's gap in HSE06. The tests and other runs of ours that the methods' notes cite mostly used earlier builds of the programs."], "on r²SCAN": ["Aligned by the mean electrostatic potential, HSE06's valence-band top lies 0.73 eV below r²SCAN's, and its conduction-band bottom 0.40 eV above r²SCAN's, whose gap is 2.18 eV with the supercell's settings. Unless it is said below, a deep level stays put while those edges move, so its depth changes by that edge's shift.", "With r²SCAN, VASP also relaxed the states that are stable or nearly so in a larger supercell, of 130 atoms whose images lie 12.6 Å apart, and corrected them likewise. That changed their energies by −0.04 eV at +2. The results include those changes, while the structures are the first cell's. Any other charge takes the change of the nearest one that was repeated. Counting from the valence-band top, the first cell alone gave (+2/+1) shallow, under 0.01 eV from the conduction-band bottom by a hydrogen-like model; (+1/0) shallow, under 0.01 eV from the conduction-band bottom by a hydrogen-like model.", "The level (+2/+1) is shallow: no deeper state of its electron was found by a search that began in PBEsol, and a hydrogen-like model with a calculated band mass of 0.67 free-electron masses binds it by under 0.01 eV. The level (+1/0) is shallow: no deeper state of its electron was found by a search that began in PBEsol, and a hydrogen-like model with a calculated band mass of 0.67 free-electron masses binds it by under 0.01 eV.", "At a charge of +2, it has 4 O at 1.95 Å.", "No run was made at a negative charge, since the search stops where PBEsol shows no level of the defect's own for more electrons, so such a state isn't ruled out.", "With the Fermi level less than 0.93 eV above the valence-band top its energy is below zero, so it would form until it had pushed the Fermi level back.", "In such a compound of Ti, HSE06's gap may be too wide as well as too narrow, and the levels' depths err with it. The edges' error also passes into the formation energies of charged states, and of those with a shallow or localised carrier.", "The chemical potentials rest on energies at 0 K in r²SCAN, by our DFT code, of the elements, the host and any competing phases, each relaxed within its symmetry and searched for lower magnetic states in small cells. Those phases were picked from lists of known and predicted crystals by earlier calculations and learned potentials' estimates, so one may have been missed. Unmeasured cells that seem to be only the host with a little of the guest weren't counted."], "on HSE06": ["Our DFT code then relaxed the perfect cell and two of the defect's structures in HSE06, on the same lattice. The perfect cell's atoms moved by up to 0.03 Å, which gained 0.16 eV, and the defect's structures were given the same moves beforehand. The valence-band top and the gap of 3.35 eV are HSE06's by our DFT code for the crystal's own cell, whose atoms were relaxed likewise, but on a k-mesh and with its symmetry kept. That widened the gap by 0.04 eV.", "At each structure's end our DFT code searched for a lower electronic state, with the net spin free. The atoms were held in that search, so it can miss a state that is lower only once they have moved. For the states that count it found none more than 0.03 eV lower.", "With r²SCAN, VASP also relaxed the states that are stable or nearly so in a larger supercell, of 130 atoms whose images lie 12.6 Å apart, and corrected them likewise. That changed their energies by −0.04 eV at +2. HSE06 wasn't run in that cell, and its energies at those charges are given the same changes. Any other charge takes the change of the nearest one that was repeated.", "As the Fermi level rises through the gap, the defect's charge goes from +2 to +1, then 0. (+2/+1) is shallow: no deeper state of its electron was found, and a hydrogen-like model with a calculated band mass of 0.67 free-electron masses binds it by under 0.01 eV. (+1/0) is shallow: no deeper state of its electron was found, and a hydrogen-like model with a calculated band mass of 0.67 free-electron masses binds it by under 0.01 eV. No negative state was found to be stable in the gap.", "Counting from the valence-band top, the study from r²SCAN's energies, in HSE06's gap of 3.31 eV on r²SCAN's structure, has (+2/+1) shallow, under 0.01 eV from the conduction-band bottom by a hydrogen-like model; (+1/0) shallow, under 0.01 eV from the conduction-band bottom by a hydrogen-like model.", "At a charge of +2, it has 4 O at 1.96 Å.", "The defect's own relaxation in HSE06 gained 0.03 eV at +2 and 0.18 eV at +1.", "No run was made at a negative charge, since the search stops where PBEsol shows no level of the defect's own for more electrons, so such a state isn't ruled out.", "A shallow level's depth isn't the hybrid's own, since the model takes the mass and permittivity that the study in r²SCAN used. In such a compound of Ti, HSE06's gap may be too wide as well as too narrow, and the levels' depths err with it."], "on DD-RSH-CAM": ["Our DFT code then relaxed the perfect cell and two of the defect's structures in DD-RSH-CAM, on the same lattice. The perfect cell's atoms moved by up to 0.04 Å, which gained 0.24 eV, and the defect's structures were given the same moves beforehand. The valence-band top and the gap of 4.31 eV are DD-RSH-CAM's by our DFT code for the crystal's own cell, whose atoms were relaxed likewise, but on a k-mesh and with its symmetry kept. That widened the gap by 0.05 eV. DD-RSH-CAM's share of exact exchange falls from 100% at short range to 18% at long range, which is the inverse of the crystal's electronic permittivity, and is half way between at 0.3 Å. Where a band edge is made of d levels whose shell isn't full, DD-RSH-CAM's gap can be far too wide: by 1 to 3 eV in the monoxides from MnO to NiO (Liu et al., 2020, J. Phys.: Condens. Matter 32, 015502). In our tests it is 0.7 eV too wide in TiO₂, whose shell is empty, and in LiCoO₂, whose cobalt has no moment, it is 6.5 eV where HSE06 gives 4.2.", "At each structure's end our DFT code searched for a lower electronic state, with the net spin free. The atoms were held in that search, so it can miss a state that is lower only once they have moved. For the states that count it found none more than 0.03 eV lower.", "With r²SCAN, VASP also relaxed the states that are stable or nearly so in a larger supercell, of 130 atoms whose images lie 12.6 Å apart, and corrected them likewise. That changed their energies by −0.04 eV at +2. DD-RSH-CAM wasn't run in that cell, and its energies at those charges are given the same changes. Any other charge takes the change of the nearest one that was repeated.", "As the Fermi level rises through the gap, the defect's charge goes from +2 to +1, then 0. (+2/+1) lies 3.88 eV above the valence-band top and 0.44 eV below the conduction-band bottom. (+1/0) isn't settled: at a charge of 0, a further electron may well be held like the one before it, but this method can't show by how much. It isn't known whether the defect can turn negative.", "Counting from the valence-band top, the study from r²SCAN's energies, in HSE06's gap of 3.3 eV, has (+2/+1) shallow, under 0.01 eV from the conduction-band bottom by a hydrogen-like model; (+1/0) shallow, under 0.01 eV from the conduction-band bottom by a hydrogen-like model.", "At a charge of +2, it has 4 O at 1.95 Å. At a charge of +1, with one unpaired electron and 80% of the atoms' spin on one Ti, it has 4 O at 1.95 Å.", "The defect's own relaxation in DD-RSH-CAM gained 0.04 eV at +2 and 0.60 eV at +1.", "At a charge of +1 the defect can capture a hole from the valence-band top, which frees 3.88 eV. The atoms then move, by 1.4 amu^½ Å in mass-weighted distance, and give 1.04 eV to phonons, so the emission peaks at 2.84 eV. Of that relaxation, 0.30 eV is the correction for the cell's size, mostly for the ions' polarisation beyond it. The motion and its forces are only those within the cell. By the forces that set off that motion, the phonons' mean energy is 87 meV, and so the Huang–Rhys factor is 12. That makes the band 0.71 eV wide at half its height in the cold, and 0.73 eV at 300 K. The two states' parabolas cross 1.9 eV up, which is the classical barrier to capture without light. Any error in DD-RSH-CAM's gap passes into these energies. Stiff modes rule the phonons' mean energy, so the Huang–Rhys factor is a lower bound. This hybrid's light, as it's calculated here, wasn't checked against measurement."]}, "run_times": ["HSE06 single point, with a search for lower states, in our DFT code (60 atoms): 20 s on one H200.", "HSE06 relaxation, with a search for lower states, in our DFT code (60 atoms): 17 s on one H200.", "HSE06 band edges of the host in our DFT code (5 atoms): 8 s on 16 vCPUs (AMD EPYC).", "HSE06 relaxation of the host's own cell in our DFT code (5 atoms): 14 s on 8 vCPUs (AMD EPYC).", "HSE06 band edges of the host in our DFT code (5 atoms): 40 s on 8 vCPUs (Intel Xeon).", "HSE06 relaxation, with a search for lower states, in our DFT code, 2 runs (61 atoms): 496 to 1,745 s each on 8 vCPUs (AMD EPYC, Intel Xeon).", "DD-RSH-CAM single point, with a search for lower states, in our DFT code (60 atoms): 43 s on one H200.", "DD-RSH-CAM relaxation, with a search for lower states, in our DFT code (60 atoms): 17 s on one H200.", "DD-RSH-CAM band edges of the host in our DFT code (5 atoms): 9 s on 16 vCPUs (AMD EPYC).", "DD-RSH-CAM relaxation of the host's own cell in our DFT code (5 atoms): 21 s on 8 vCPUs (AMD EPYC).", "DD-RSH-CAM band edges of the host in our DFT code (5 atoms): 21 s on 8 vCPUs (AMD EPYC).", "DD-RSH-CAM relaxation, with a search for lower states, in our DFT code, 2 runs (61 atoms): 652 to 5,805 s each on 8 vCPUs (Intel Xeon).", "DD-RSH-CAM single point, with a search for lower states, in our DFT code (61 atoms): 246 s on 8 vCPUs (Intel Xeon).", "HSE06 single point of a reference in our DFT code (2 atoms): 28 s on 8 vCPUs (AMD EPYC).", "r²SCAN single point, with a search for lower states, in our DFT code, 2 runs (60 to 61 atoms): 31 to 33 s each on 8 vCPUs (AMD EPYC).", "r²SCAN single point of a reference in our DFT code (2 atoms): 6 s on 8 vCPUs (AMD EPYC)."]}